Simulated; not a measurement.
{"step": "RuOF2* → RuOF* + F*", "face": "Ru(0001)", "about": "Part of a network of reactions for the thermal atomic layer deposition of Ru on itself. The slab was cut from the crystal at rev-vdW-DF2's lattice (a = 2.711, c = 4.276 Å), and is 6.4 Å thick, with its lowest 50% of atoms held. In rev-vdW-DF2's tests of this slab with Cl, CO and an adatom, a finer k-mesh than the energies' moved an energy of adsorption by up to 0.01 eV (0.5%), a wider cell (where the site was the same) by 0.01 eV (0.6%), and more held layers by 0.07 eV (3.3%), where the percentages are of those energies' mean size.", "method": "Plane-wave PAW DFT in our DFT code. rev-vdW-DF2 made the structures and vibrations, from starts that learned potentials proposed, and r²SCAN+rVV10, optB88-vdW and RPBE are single points on those structures. optB88-vdW is close kin to rev-vdW-DF2, so their agreement shows little, and RPBE has no dispersion, so it binds large fragments too weakly. A star marks what is adsorbed. Each fragment is alone in its cell on a clean face, where a film that grows is crowded and rough. Energies are electronic, with no zero-point energy unless they say so. The slab is Ru64, with its lowest 32 atoms held, in a cell of 1.02 nm² by 22.5 Å, with a dipole correction. Its k-mesh is 2×2 shifted for structures and 3×3 shifted for energies, which are extrapolated from a Gaussian smearing of 0.2 eV. Each energy had a search for lower electronic states. rev-vdW-DF2's also tested for a magnet, and the other methods have spin only where it found one. Wavenumbers are with the slab held still, so by the reduced mass the stretch of a bond to one of its atoms is too low, by up to about half where that atom is much the lighter. Reactants and products are each at their lowest found, and apart, from runs that aren't among those timed here. Free molecules and solids were relaxed in rev-vdW-DF2 too, in cells and meshes of their own, and each method has one cutoff for them and the slab. Atoms count as bonded within 1.22 times the sum of their covalent radii plus 0.1 Å, and hollows of different stacking aren't told apart.", "search": "The learned potential PET-MAD began 18 scans and 40 guesses with the bonds half made, and refined the lowest, which it also tried at 24 other places. Another learned potential climbed from 32 copies of the lowest tops. DFT tried 4 of the lowest paths, and a lower one may exist. Moves between sites and conformers are taken to be faster than the step. One calculator jumped between all these structures, which is the likely cause of any warning on its trajectory's energy.", "known_errors": ["Against 15 barriers of small molecules on Ru, Rh, Ir and NiAl, derived from measurements (three are those of functionals that match molecular beams, one of them RPBE), the mean absolute error was 0.41 eV (46% of the mean size) in rev-vdW-DF2, 0.50 (55%) in r²SCAN+rVV10, 0.35 (39%) in optB88-vdW and 0.16 (18%) in RPBE. On average rev-vdW-DF2 put the 7 from the gas 0.56 eV (77%) too low, the 5 splittings on the surface 0.29 eV (31%) too low and the 3 recombinations 0.28 eV (22%) too high. In rev-vdW-DF2, 29 differences between them of over 0.2 eV (0.87 on average) were 58% off, and 86% had the right sign. So rev-vdW-DF2 missed our pass mark (0.2 eV and 25%, with differences under 50% off and 85% right in sign). RPBE met it. Trends between faces are barely tested. No measured case had a halogen, a precursor or a large ligand, or was on Mo or a silicide.", "In all 26 whole reactions that were checked against tabulated enthalpies (of metal halides, carbonyls and RuO₄), all four methods put the way from the gaseous precursor to the film too far uphill, by a mean 1.6 to 1.9 eV a molecule (47% to 57% of the mean size). Their spread doesn't show this error, and how it's shared among the steps is unknown.", "A random 162 steps were searched again on PET-MAD alone, about three times as hard and from another seed. In rev-vdW-DF2 its top was over 0.1 eV lower (about 14% of a typical barrier) in 24, and that much higher in 11. Only 10 of the lower ones were converged saddles that lead to the products, and those were at most 0.5 eV lower.", "As a test of the program alone, VASP made r²SCAN+rVV10 single points on the same structures for 1099 steps of smaller fragments without spin. Its barriers differed from our DFT code's by a mean 0.004 eV (0.6% of their mean size), and by at most 0.03."], "outcome": "The top is a saddle that was converged on DFT's forces, with a negative curvature along its mode. DFT relaxations from its two sides gave the structures before and after it. Those could stop at 0.05 eV/Å, so either may be a shelf and no true minimum.", "top_above_the_reactants_eV": {"rev-vdW-DF2": 0.21, "r²SCAN+rVV10": 0.29, "optB88-vdW": 0.21, "RPBE": 0.13, "range": "0.16 eV, 76% of their mean size (0.08 eV without RPBE)"}, "top_above_the_free_molecule_eV": {"rev-vdW-DF2": -4.01, "r²SCAN+rVV10": -4.35, "optB88-vdW": -3.99, "RPBE": -2.78, "range": "1.57 eV, 42% of their mean size (0.36 eV without RPBE)", "signs": "agree"}, "reaction_energy_eV": {"rev-vdW-DF2": -0.18, "r²SCAN+rVV10": -0.16, "optB88-vdW": -0.19, "RPBE": -0.27, "range": "0.11 eV, 55% of their mean size (0.03 eV without RPBE)", "signs": "agree"}, "rates": {"about": "By transition-state theory, at kT/h over the highest in free energy of the top and the two sides, with no tunnelling, diffusion or count of equivalent paths. Where two fragments meet, a constant is per site, and is to be multiplied by both coverages. The adsorbate's atoms vibrate harmonically on a rigid slab, with imaginary modes and those under 50 cm⁻¹ raised to that, which understates the entropy of what is loosely bound.", "°C": [200, 300, 400], "forward": {"rev-vdW-DF2_zero_point_change_to_the_top_eV": -0.02, "rev-vdW-DF2_prefactor_over_the_top_at_300_°C_per_s": "1.0e+13", "log10_rate_constant_per_s": {"rev-vdW-DF2": [10.9, 11.3, 11.6], "r²SCAN+rVV10": [10.1, 10.6, 11.0], "optB88-vdW": [11.0, 11.4, 11.6], "RPBE": [11.8, 12.0, 12.2], "range": [1.7, 1.4, 1.2], "range_without_RPBE": [0.9, 0.8, 0.6]}}, "backward": {"rev-vdW-DF2_zero_point_change_to_the_top_eV": 0.0, "rev-vdW-DF2_prefactor_over_the_top_at_300_°C_per_s": "2.8e+12", "log10_rate_constant_per_s": {"rev-vdW-DF2": [8.3, 9.0, 9.5], "r²SCAN+rVV10": [7.7, 8.5, 9.1], "optB88-vdW": [8.3, 9.0, 9.5], "RPBE": [8.1, 8.9, 9.4], "range": [0.6, 0.5, 0.4], "range_without_RPBE": [0.6, 0.5, 0.4]}}, "from_the_gas": {"about": "Of an ideal gas that is trapped at every collision, and then either leaves or takes this step, on 15 sites a nm².", "collisions_per_site_and_s_at_10_Pa": [6500.0, 5900.0, 5400.0], "log10_chance_per_collision": {"rev-vdW-DF2": [0.0, 0.0, 0.0], "r²SCAN+rVV10": [0.0, 0.0, 0.0], "optB88-vdW": [0.0, 0.0, 0.0], "RPBE": [0.0, 0.0, 0.0], "range": [0.0, 0.0, 0.0], "range_without_RPBE": [0.0, 0.0, 0.0]}}}, "in_rev-vdW-DF2": {"apart": {"RuOF2*": "Ru to 3 Ru; F to 1 Ru; O to 2 Ru", "RuOF*": "Ru to 3 Ru; O to 1 Ru", "F*": "F to 3 Ru"}, "along_the_path": {"before": {"eV_against_the_top_on_the_structures_mesh": -0.22, "parting_Ru1–F2_Å": 2.16, "bonded": "Ru to 3 Ru; F to 1 Ru; O to 2 Ru"}, "top": {"eV_against_the_top_on_the_structures_mesh": 0.0, "parting_Ru1–F2_Å": 2.99, "bonded": "Ru to 3 Ru; F to 1 Ru; O to 2 Ru"}, "after": {"eV_against_the_top_on_the_structures_mesh": -0.28, "parting_Ru1–F2_Å": 4.19, "bonded": "Ru to 3 Ru; F to 3 Ru; O to 2 Ru"}}, "at_the_top": {"bonds_to_the_slab_Å": {"Ru1–Ru(s)": [2.3, 2.61, 2.61], "F2–Ru(s)": [1.96], "O4–Ru(s)": [2.0, 2.14]}, "own_bonds_Å": {"Ru1–F3": 1.87, "Ru1–O4": 1.93}, "bader_charge_e": -1.17, "bader_charges_e": {"Ru1": 0.81, "F2": -0.61, "F3": -0.55, "O4": -0.83}, "work_function_eV": {"clean": 5.3, "with_it": 6.06}, "d_band_centre_of_the_bonded_atoms_when_clean_eV": -1.46, "largest_move_of_a_slab_atom_Å": 0.16, "wavenumbers_cm-1": "74i 63 76 97 113 160 186 257 450 469 522 620", "structure_Å": "Ru1 0.00 0.00 1.90; F2 -0.41 -2.97 1.98; F3 0.03 -0.61 3.67; O4 0.87 1.70 1.65; Ru(s) 1.14 -0.71 0.03; Ru(s) -0.34 1.83 0.07; Ru(s) -1.74 -0.61 0.06; Ru(s) -0.35 -2.99 0.02; Ru(s) 2.33 1.74 0.08"}}, "notes": ["No barrier was sought between the gas and its adsorbed state."], "doubts": ["Some of these results are doubtful; see the notes after them."], "notes_on_the_results": {"doubts": ["Each method takes the free molecule at its own lowest spin, with 0 unpaired electrons in rev-vdW-DF2, but 2 in r²SCAN+rVV10. On the surface they all began from rev-vdW-DF2's spin, so one that favours another may bind it too weakly, by up to several tenths of an eV."]}, "run_times": ["a search for a fragment's poses with the learned potential PET-MAD (68 atoms): 380 s on 16 vCPUs (AMD EPYC).", "a search for a step's saddles with the learned potential PET-MAD (68 atoms): 383 s on 16 vCPUs (AMD EPYC).", "rev-vdW-DF2 search for a saddle and its ends in our DFT code, with the learned potential PET-MAD choosing the steps, 2 runs (68 atoms): 701 to 911 s each on 16 vCPUs (AMD EPYC).", "rev-vdW-DF2 relaxation of a slab in our DFT code (64 atoms): 29 s on 16 vCPUs (AMD EPYC).", "rev-vdW-DF2 single point on a slab in our DFT code, with a search for lower electronic states, 3 runs (64 to 68 atoms): 16 to 310 s each on 16 vCPUs (AMD EPYC).", "r²SCAN+rVV10 single point on a slab in our DFT code, with a search for lower electronic states, 2 runs (64 to 68 atoms): 130 to 136 s each on 16 vCPUs (AMD EPYC).", "optB88-vdW single point on a slab in our DFT code, with a search for lower electronic states, 2 runs (64 to 68 atoms): 32 to 53 s each on 16 vCPUs (AMD EPYC).", "RPBE single point on a slab in our DFT code, with a search for lower electronic states, 2 runs (64 to 68 atoms): 24 to 53 s each on 16 vCPUs (AMD EPYC).", "searches for saddles and their ends with a learned potential, and not DFT (68 atoms): 8 s on one shared H100.", "rev-vdW-DF2 force constants of an adsorbate by finite differences in our DFT code (68 atoms): 314 s on 16 vCPUs (AMD EPYC)."]}